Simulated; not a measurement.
{"material": "amorphous Ho₀.₇Ga₀.₃O₁.₅ on 4H-SiC", "family": "amorphous insulators on GaN and silicon carbide", "design": {"channel": "4H-SiC", "host": "Ho", "guest": "Ga", "share": 0.3, "nitrogen": 0}, "what": "band alignment of amorphous Ho₀.₇Ga₀.₃O₁.₅ on 4H-SiC(0001)", "method": "The line-up is the mean of 10 stacks in r²SCAN, and the insulator's edges are the median of 6 vibrating cells in dielectric-dependent PBE0. All were quenched with the learned potential PET-MAD. The channel's edges are HSE06's, with spin–orbit coupling. The code is our DFT code, but for the channel's lattice and spin–orbit shift and the permittivity, which are VASP's. The interfaces are abrupt, with no interlayer. A stack has a gap if r²SCAN gives it over 0.3 eV at its one k-point. The others are averaged in, and the barriers are unsound if they are the majority. The optical permittivity is from r²SCAN in VASP.", "check_against_measurements": {"summary": "Barriers for holes were compared with 18 photoemission values from three groups, mostly of simple oxides on GaN. A change of insulator within one group's values was 0.63 eV off, against 1.03 eV for predicting no change, but among the metal oxides alone it was hardly better than predicting no change. Barriers for electrons failed the same check (1.6 eV off, no better than no change), and oxynitrides, the interface's own dipole and the other properties are unchecked.", "properties": {"barrier for holes": {"bar": "missed, with an error in a change of 0.63 eV, where 0.5 was allowed and predicting no change gives 1.03", "least_change_taken_as_resolved": "0.65 eV"}}, "failed": {"barrier for electrons": "an error in a change of 1.63 eV, against a bar of 0.50 and 1.60 for predicting no change"}}, "known_limit": "Against 12 measured cases on GaN and SiC, ten of this method's conduction edges were within about 0.8 eV, as often high as low. MgO's was about 3 eV too low, and that of an oxide of Al and Ti 1.5 eV too high. So a change in the barrier for electrons between insulators was no better than predicting none. Where our DFT code holds a lanthanide's 4f shell in the core, it uses pslibrary's PAW files with an added f projector. That projector was set by agreement with VASP, so a repeat in VASP isn't wholly independent.", "caveats": ["The learned potential treated Ho as Y. DFT has Ho with its 4f shell in the core, so the edges leave out any 4f levels.", "By our own rule, a cell is partly crystallised if its cations' strongest Bragg peak is over half a perfect crystal's. Glassy ones have 0.15 to 0.4 of it, and some lie between.", "The hybrid's gaps of these glasses can miss those of real films by about 2 eV either way. Silica's is 9.9 eV against a measured 8.9 (Afanas'ev and Stesmans, 2000), and MgO's barriers on GaN are 2.3 eV for holes and 0.1 for electrons, against a measured 1.2 and 2.8 (Supardan and colleagues, 2019)."], "percent_of_stacks_with_a_gap": 80.0, "channel_gap_ev": 3.137, "values": {"electron_barrier_ev": -0.109, "hole_barrier_ev": 2.341, "insulator_gap_ev": 5.369, "density_g_cm3": 7.505, "optical_permittivity": 3.637}, "standard_errors_of_sampling": {"electron_barrier_ev": 0.149, "hole_barrier_ev": 0.147, "insulator_gap_ev": 0.063, "density_g_cm3": 0.063, "optical_permittivity": 0.03}, "partly_crystallised_but_counted_with_the_rest": {"stacks": "0 of 10", "cells_of_the_glass": "0 of 6"}, "definitions": "The barrier for holes is the channel's valence edge less the insulator's, and that for electrons is the insulator's conduction edge less the channel's. By our own rule, the glass's valence edge passes over one filled level for every 20 anions, which in oxides usually puts it 0.2 to 0.7 eV under the highest, and with nitrogen can put it further. Its conduction edge passes over up to as many empty levels that are spread over fewer than ten atoms.", "run_times": ["r²SCAN and HSE06 on the channel's crystal in our DFT code (8 atoms): 8 s on 16 vCPUs (Intel Xeon).", "melt, quench and vibrations of the glass with PET-MAD, 6 runs (100 atoms): 2,254 to 2,942 s each on 4 vCPUs (AMD EPYC).", "r²SCAN relaxation of the glass in our DFT code, 6 runs (100 atoms): 134 to 312 s each on 16 vCPUs (AMD EPYC, Intel Xeon).", "levels of the glass in our DFT code, once with HSE06 and twice with dielectric-dependent PBE0, 6 runs (100 atoms): 242 to 301 s each on 16 vCPUs (AMD EPYC).", "melt and quench of the insulator on the channel with PET-MAD, 10 runs (280 atoms): 813 to 2,110 s each on 16 vCPUs (AMD EPYC, Intel Xeon).", "r²SCAN relaxation of the stack in our DFT code, 10 runs (376 atoms): 216 to 503 s each on 16 vCPUs (AMD EPYC, Intel Xeon)."]}